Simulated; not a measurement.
{"formula": "BiScO3", "space_group": "R3c", "property": "refractive index and optical absorption", "method": {"name": "r²SCAN by independent particles, moved to HSE06's gap, without excitons, local fields, phonons or spin–orbit coupling", "program": "dft", "known_error": "In our tests on 54 crystals with direct gaps over 1.2 eV, it missed the refractive index measured below the gap by 3% on average, while Abbe numbers were about a quarter too high, and absorption near the edge was often only half the measured."}, "notes": ["The onsets share the error of HSE06's gap. In our tests on 56 compounds of Tl, Pb or Bi, HSE06 without spin–orbit coupling missed the measured gap by 0.5 eV on average, and was usually too wide.", "Coordinates of k are in the reciprocal axes of the conventional cell.", "The remaining notes are on the crystal's structure and ground state.", "With spin–orbit coupling a gap in r²SCAN is usually too narrow, so it needn't be nearer the real one than the gap without."], "caution": "Some of these results are doubtful; see the notes after them.", "structure": {"cell": {"a": 5.756, "c": 14.423}, "sites": [["Bi", "6a", 0, 0, 0], ["Sc", "6a", 0, 0, 0.2148], ["O", "18b", 0.1013, 0.359, 0.2772]], "relaxed_in": "r²SCAN", "starting_structure": "a calculated one from the Materials Project"}, "values": {"refractive_index_at_long_wavelengths": 2.28, "electronic_permittivity": 5.21, "refractive_index_at_589_nm": 2.36, "refractive_index_at_589_nm_by_polarisation": {"across c": 2.38, "along c": 2.33}, "birefringence_at_long_wavelengths": 0.047, "birefringence_at_589_nm": 0.058, "abbe_number": 22, "onset_of_direct_absorption_at_1_per_μm_eV": 4.36, "onset_above_band_gap_eV": 0.07, "onset_of_direct_absorption_at_10_per_μm_eV": 4.48, "direct_absorption_at_589_nm_per_μm": 0, "efficiency_of_an_ideal_solar_cell_0.5_μm_thick_by_direct_absorption_percent": 0.0}, "ground_state": {"method": "r²SCAN", "program": "dft", "energy_above_hull_meV_per_atom": 27, "magnetic_order": "none"}, "notes_on_the_results": {"notes": ["Every transition is moved up by 0.67 eV, which makes the least direct gap 4.36 eV, as in HSE06. The band gap in HSE06 is 4.29 eV, and without phonons nothing is absorbed between the two.", "The transition across r²SCAN's least direct gap, at the zone-boundary point k = (0, 0.5, 1), is allowed: its Kane energy 2|p|²/m is 2.19 eV, as a mean over polarisations (2.6 across c and 1.4 along c).", "Up to 11 eV, the mean ε₂, smoothed, has peaks of 5.2 at 5.2 eV and 11 at 6.5 eV.", "Spin–orbit coupling, which is left out, narrows the least direct gap by 0.46 eV, and may move the onsets by as much.", "The remaining notes are on the crystal's structure and ground state.", "Without spin–orbit coupling, a wide gap in r²SCAN of an oxide of Bi is typically within about 10% of the measured edge of absorption."]}, "run_times": {"this_property": ["HSE06 single point with band energies (10 atoms, 50 k-points, bands at 5 k-points): 18 s on 16 vCPUs (AMD EPYC).", "r²SCAN single point with independent-particle optics, 2 runs (10 atoms, 5×5×5 k-mesh): 10 s (1 k-point for the optics, 28 empty bands) and 4.6 min (41 empty bands) on 4 vCPUs (Intel Xeon).", "Together these used 24 vCPU-minutes."]}}